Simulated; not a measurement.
{"formula": "Co5Ni", "space_group": "Cm", "property": "magnetocrystalline anisotropy and orbital moments", "method": {"name": "r²SCAN with spin–orbit coupling, in the projected form, by second variation, summed by tetrahedra, without the spins' canting", "program": "dft", "known_error": "On 20 ferromagnetic metals in our tests, given their measured structures and orders, it had the measured easy direction for 16 and the anisotropy constant within a factor of two for 10, but another order can reverse its sign. r²SCAN has no unique form for spins that can tilt. On 60 random magnets with small cells, in the DFT code but with smearing, older PAW data and coarser k-meshes, the spin–orbit part in its multicollinear form, which we trust less, differed from the projected form's by a median of 21%, and had the other sign for 6."}, "notes": ["The anisotropy field is 2K/M, the magnetic hardness is √(K/μ₀M²), and the bound on the energy product is for a coercivity as large as that field.", "The anisotropy is for 0 K, and includes the dipolar energy. We haven't tested the orbital moments against measurements.", "An element's sites are numbered as they come in the structure.", "The remaining notes are on the crystal's structure and ground state.", "r²SCAN puts the magnetic metals Cr, Fe and Co too low in energy beside many of their compounds, so one that has been made can seem unstable, most of all where that element is among its competing phases.", "r²SCAN can give a metal moments that are too large, or that the real one lacks, and can choose the wrong order."], "structure": {"cell": {"a": 9.095, "b": 2.463, "c": 5.887, "beta": 104.75}, "sites": [["Co", "2a", 0, 0, 0], ["Co", "2a", 0.0569, 0, 0.6142], ["Co", "2a", 0.332, 0, 0.6663], ["Co", "2a", 0.3876, 0, 0.2827], ["Co", "2a", 0.6657, 0, 0.3328], ["Ni", "2a", 0.7233, 0, 0.9468]], "relaxed_in": "r²SCAN", "starting_structure": "a calculated one from the Alexandria database"}, "values": {"anisotropy_constant_MJ_per_m3": 0.38, "anisotropy_energy_meV_per_magnetic_atom": 0.025, "easy_axis": "[1 0 −0.22]", "hard_axis": "b", "direction_is_clear_of_the_k_point_error": true, "anisotropy_field_T": 0.54, "magnetic_hardness_parameter": 0.39, "bound_on_the_energy_product_kJ_per_m3": 524, "spin_magnetisation_T": 1.76, "orbital_moments_μB": {"spins along [1 0 −0.22]": {"Co1": 0.084, "Co2": 0.087, "Co3": 0.083, "Co4": 0.087, "Co5": 0.081, "Ni": 0.046}, "spins along [104]": {"Co1": 0.08, "Co2": 0.082, "Co3": 0.08, "Co4": 0.085, "Co5": 0.08, "Ni": 0.047}}}, "ground_state": {"method": "r²SCAN", "program": "dft", "energy_above_hull_meV_per_atom": 27, "magnetic_order": "ferromagnetic"}, "notes_on_the_results": {"notes": ["Spin–orbit coupling is added to the collinear state by second variation. In r²SCAN the spin moments within atomic spheres are Co1 1.95, Co2 1.91, Co3 1.94, Co4 1.91, Co5 1.90, Ni 0.81 μB. The magnetic atoms are taken to be those of Co1, Co2, Co3, Co4, Co5 and Ni.", "The easiest direction is [1 0 −0.22]. Spins along [104] cost 0.0249 meV per magnetic atom more, and along b, the hardest, 0.0379. The barrier between the first two is K = 0.376 MJ/m³, to within about 0.036 from the k-points and how they are summed.", "In meV per magnetic atom, the energy along [104] less that along [1 0 −0.22] is made of +0.0256 from spin–orbit coupling in second variation with smearing, −0.0013 from removing the smearing and +0.0006 from the dipolar fields between the atoms (without a sample's shape). Half the change in each element's spin–orbit energy is Co +0.0274, Ni −0.0020. That splits what two elements cause together equally between them, and would add up to the first part if second order were exact.", "Orbital moments are means over a site's atoms, projected on orthogonalised (Löwdin) atomic orbitals, in second variation, and positive where parallel to the atom's spin.", "The dipolar part is summed over the spin density of the run without spin–orbit coupling. It leaves out each atom's field on itself, taking an atom to be all the points that lie nearest to it. With touching spheres as the atoms, it would be +0.0007 meV per magnetic atom, in place of +0.0006.", "In its projected form, r²SCAN sees the spin density only along the direction that is being tested, so a tilt of the spins away from that direction has no exchange field. Symmetry lets the spins cant when they lie along some of these directions. The projected form leaves out the energy of that canting, which can exceed the whole anisotropy, and reverse its sign.", "The finest k-mesh has 18,225 points. The directions' energies are summed on it by tetrahedra, which have no smearing but converge more slowly with the k-mesh. The density, the spin and orbital moments and the elements' shares have a Gaussian smearing of 0.1 eV. The PAW data and the cutoff, of 561 eV, are the defaults of the DFT code."]}, "run_times": {"this_property": ["r²SCAN single point (6 atoms, 675 k-points, spin-polarised): 28 s on 8 vCPUs (Intel Xeon).", "NumPy and SciPy, dipolar sum over the spin density: 2 s on 8 vCPUs (Intel Xeon).", "r²SCAN single point with force-theorem magnetic anisotropy, continued from the converged state, 2 runs (6 atoms, 675 k-points, spin-polarised): 5.7 min (5,400-point k-mesh for the non-self-consistent bands) and 15 min (18,225-point k-mesh for the non-self-consistent bands) on 8 vCPUs (Intel Xeon).", "Together these used 2.8 vCPU-hours."]}}